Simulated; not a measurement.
{"material": "amorphous As₄₂Se₅₈", "nominal_atomic_percent": {"As": 42.0, "Se": 58.0}, "how_its_cells_were_made": "A learned potential (a NEP) cooled 6 melts of about 100 atoms (starting temperature 1200 K) at 0.7 K/ps, under 0.3 GPa, and another, PET-MAD, annealed them. VASP, in r²SCAN+rVV10 without spin, then relaxed each glass's atoms and volume at 0 K. The melts were cooled under a load, which was chosen to bring six trial glasses near their measured densities. So fast a quench leaves more disorder than a real glass has, and the composition may really crystallise or unmix.", "cell": "Number 3 of 6. One cell's values scatter about the glass's.", "atoms_in_the_cell": {"As": 42, "Se": 58}, "structure": {"method": "A learned potential's quench, last relaxed in r²SCAN+rVV10 by our DFT code.", "cubic_cell_side_angstrom": 14.281, "positions_angstrom": {"As": [[5.19, 8.11, 13.08], [2.75, 9.64, 6.84], [13.88, 2.34, 13.51], [3.64, 4.81, 7.55], [11.76, 5.96, 5.87], [4.47, 3.65, 13.81], [10.09, 9.8, 7.5], [12.71, 13.39, 10.03], [7.87, 0.96, 0.73], [3.53, 7.73, 9.74], [10.22, 0.3, 0.11], [4.43, 12.0, 13.2], [5.4, 2.93, 10.43], [9.65, 3.32, 7.24], [2.89, 1.01, 4.97], [1.04, 6.65, 13.93], [2.17, 6.3, 2.88], [7.76, 4.72, 0.95], [1.44, 6.36, 9.38], [12.85, 7.47, 11.71], [0.23, 7.34, 4.16], [7.49, 7.4, 12.36], [13.72, 9.89, 9.41], [0.72, 12.22, 0.98], [4.28, 9.31, 3.73], [2.36, 1.11, 1.51], [5.36, 2.9, 3.47], [12.22, 13.78, 2.76], [1.37, 13.96, 7.75], [7.64, 10.83, 11.0], [13.1, 6.45, 1.02], [11.46, 11.08, 0.39], [10.75, 7.92, 4.76], [12.74, 2.94, 10.51], [10.17, 3.48, 12.96], [13.19, 1.52, 7.37], [6.35, 2.8, 6.86], [5.09, 13.87, 10.74], [12.05, 9.71, 5.97], [8.41, 12.89, 8.25], [7.09, 8.22, 1.56], [7.22, 11.67, 1.16]], "Se": [[11.33, 11.56, 2.76], [9.08, 7.84, 6.52], [4.92, 10.13, 5.83], [2.57, 4.26, 9.67], [9.17, 11.65, 6.29], [3.94, 6.5, 11.77], [4.73, 11.32, 1.16], [11.8, 9.47, 10.85], [7.68, 13.64, 2.53], [0.51, 8.56, 12.62], [3.64, 1.51, 11.24], [11.53, 13.92, 5.06], [13.28, 8.43, 2.38], [9.67, 12.36, 13.63], [13.41, 8.41, 7.53], [2.42, 1.79, 7.21], [5.01, 6.68, 8.22], [0.14, 4.08, 11.89], [0.99, 3.08, 1.04], [1.54, 11.26, 5.56], [6.42, 13.31, 12.77], [8.54, 6.44, 2.45], [11.53, 7.31, 13.74], [9.82, 4.7, 5.23], [2.91, 3.18, 3.92], [1.65, 6.07, 7.02], [2.93, 10.95, 8.85], [1.81, 13.94, 13.93], [6.28, 4.45, 5.11], [3.57, 13.08, 8.08], [11.92, 1.97, 5.36], [11.96, 3.36, 0.32], [13.38, 5.18, 4.23], [7.98, 8.5, 10.31], [8.35, 1.6, 6.16], [6.73, 1.03, 9.73], [6.51, 3.48, 12.55], [11.36, 0.59, 8.66], [7.7, 4.24, 8.36], [10.88, 4.44, 10.89], [5.35, 5.11, 1.29], [0.32, 13.37, 3.08], [3.91, 6.98, 4.35], [13.03, 12.76, 13.99], [6.52, 11.51, 8.98], [8.35, 9.04, 13.92], [13.28, 3.75, 8.32], [8.42, 2.79, 2.31], [10.1, 1.2, 12.15], [12.93, 11.83, 8.22], [0.63, 0.18, 10.01], [5.28, 0.78, 4.83], [4.83, 10.02, 11.72], [4.6, 1.52, 0.65], [2.42, 7.95, 1.15], [7.83, 10.08, 2.92], [9.65, 12.08, 10.12], [1.91, 10.07, 3.56]]}}, "density": {"method": "The volume that VASP's r²SCAN+rVV10 gave after the learned potential's quench.", "known_error": "It was about 4% under the measured density in 32 chalcogenide glasses and films.", "g_per_cm3": 4.41}, "thermal_conductivity": {"method": "Calculated by the harmonic theory of Allen and Feldman, in r²SCAN+rVV10 without spin, by our plane-wave PAW DFT code. That relaxed the cell's atoms again at its volume, to 0.003 eV/Å, and found its force constants by perturbation theory, at 300 eV and Γ. They were interpolated to 4×4×4 wavevectors, with the long-ranged forces of the Born charges. A mode's diffusivity sums its couplings to the others by the heat flux, and we gave that sum's delta function a Gaussian's standard deviation of 0.38 meV, which is four spacings of the lower half of the modes. The modes have Bose–Einstein statistics, and the structure is frozen at every temperature. Anharmonicity, the long free paths of sound waves, any electrons' heat and a film's interfaces are left out.", "known_error": "It usually reads low, and it failed its check on changes. For about 35 chalcogenide glasses and films at room temperature, it gave a median of about 0.75 of the measured value, and 0.6 to 1.15 for eight in ten. Most bulk selenides read about 0.7, as did Ge₂Sb₂Te₅, the best-measured film, while one laboratory's films and two Te-rich glasses mostly read high. It followed the changes among bulk Ge–Ga–Se glasses, but among like tellurides it did worse than assuming none. Other temperatures are unchecked, and many such glasses soften or crystallise below 600 K.", "at_300_k_w_per_m_k": 0.142, "along_x_y_and_z_at_300_k_w_per_m_k": [0.127, 0.159, 0.141], "by_temperature_w_per_m_k": {"100 K": 0.125, "150 K": 0.134, "200 K": 0.139, "250 K": 0.141, "300 K": 0.142, "400 K": 0.144, "500 K": 0.144, "600 K": 0.145}}, "dielectric_response": {"method": "Perturbation theory in r²SCAN+rVV10 by our DFT code, on one shifted k-point, with the ions' part from the harmonic modes at Γ. One soft mode can dominate that part in a cell.", "known_error": "These weren't checked against measurements, and defect levels in a quenched cell's gap can inflate them. In 99 chalcogenide cells the electronic constant was a median 6% above that of a method in VASP, and the static one 9%.", "electronic_dielectric_constant": 8.04, "static_dielectric_constant": 10.9, "mean_born_charges_e": {"As": 1.59, "Se": -1.15}}, "run_times": ["r²SCAN+rVV10 relaxation, perturbation theory with a field and Allen–Feldman sums in our DFT code (100 atoms): 1,044 s on 16 vCPUs (AMD EPYC)."]}